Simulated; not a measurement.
{"formula": "HfTaB4", "space_group": "P6/mmm", "property": "optical response and colour of a metal", "method": {"name": "r²SCAN", "program": "dft", "known_error": "In our tests on 21 metals, its reflectance near 633 nm missed the measured one by 4 percentage points in the median, but by 19 to 28 in copper, TiN and AuAl₂, and in an earlier test by 38 in VN."}, "notes": ["The spectrum is that of independent particles, without local fields or spin–orbit coupling. The free electrons' damping isn't calculated, but taken as 0.1 eV. The transitions between bands are smeared by 0.1 eV, and their lifetimes, which would smooth peaks and dips, are left out.", "A reflectance is a flat surface's at normal incidence, and the colour is that of its mirror reflection in daylight. They and ε are means over polarisations. The film is free-standing and has that mean ε, and the sunlight is AM1.5G. The sphere is far smaller than the wavelength, and a value for a range is a mean over photon energy.", "The lowest plasmon is taken as the first energy at which ε₁ rises through zero with an ε₂ under 2, or under 5 if that zero is sharp. The strongest peak of energy loss can lie far higher. Over 8 eV ε₁ often grazes zero, so the plasmon can be many eV wide, and another zero could have counted. Its energy hasn't been tested against measurement."], "values": {"unscreened_plasma_energy_of_free_electrons_eV": 7.43, "least_unscreened_plasma_energy_over_polarisations_eV": 7.09, "polarisation_of_plasmon_and_onset": "none, as they are those of the mean ε", "lowest_plasmon_eV": 23.06, "interband_onset_eV": null, "reflectance_percent": {"450 nm": 44, "550 nm": 57, "633 nm": 61, "650 nm": 62}, "permittivity_at_633_nm": {"ε1": -7.3, "ε2": 16}, "interband_ε2": {"0.5 eV": 25, "0.75 eV": 26, "1 eV": 34, "1.25 eV": 22, "1.5 eV": 18, "2 eV": 15, "3 eV": 11, "5 eV": 9.2}, "plasmonic_quality_−ε1/ε2_at_633_nm": 0.45, "colour_CIELAB": {"L*": 80, "a*": -1, "b*": 11, "C*": 11}, "sunlight_absorbed_by_an_opaque_piece_percent": 34, "daylight_through_a_10_nm_film_percent": 30, "width_of_hyperbolic_range_eV": 0.0, "absorption_of_a_small_sphere_in_water_um2_per_um3": {"400 to 700 nm": 19, "700 to 1350 nm": 4.4}, "mean_interband_ε2_from_800_to_2500_nm": 25}, "structure": {"cell": {"a": 3.113, "c": 6.767}, "sites": [["Hf", "1a", 0, 0, 0], ["Ta", "1b", 0, 0, 0.5], ["B", "4h", "1/3", "2/3", 0.2558]], "relaxed_in": "r²SCAN", "starting_structure": "a calculated one from the Materials Project"}, "ground_state": {"method": "r²SCAN", "program": "dft", "energy_above_hull_meV_per_atom": 21, "magnetic_order": "none"}, "notes_on_the_results": {"notes": ["The free electrons' plasma energy is 7.43 eV (7.6 across c and 7.1 along c). The mean ε₁ first rises through zero at 2.79 eV, but with an ε₂ of 11 that is too damped to count as a plasmon. The lowest zero that is sharp, or has little loss, is the plasmon at 23.06 eV.", "Up to 8 eV, the mean ε₂ of the transitions between bands has a local peak of 35 at 1.0 eV. It is already over 1 at 0.3 eV, the lowest energy that is looked at, so no onset is given. A clear window, in which it stays under 1 just above the plasmon, is looked for only where the plasmon lies under 5 eV.", "At 633 nm, depending on the polarisation, it reflects 59% across c and 63% along c, a contrast of 3 points by the unrounded values.", "The absorption of a small sphere of it in water has no strong, clear peak between 0.5 and 5 eV, but rises to 49 μm² per μm³ by 5 eV. The sphere's plasmon needs ε₁ near −3.5 and a small ε₂.", "From 4.54 eV to 5.24 eV, ε₁ is negative for one polarisation and positive for another, and that is the widest of several such stretches. But to count as hyperbolic it has to be larger in size than ε₂ in both, and no such range is 0.05 eV wide. Within that stretch it comes nearest at 4.68 eV, where ε is 1.7 + 9.6i across c and −2.1 + 12i along c."]}, "run_times": {"this_property": ["r²SCAN single point with independent-particle optics (6 atoms, 1,372 k-points, 31 empty bands): 9.8 min on 4 vCPUs (AMD EPYC)."]}}